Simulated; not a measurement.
{"formula": "Sr2NiCuGa2", "space_group": "Ibam", "property": "relaxed structure and formation energy", "method": {"name": "r²SCAN", "program": "dft", "known_error": "On alloys and other crystals with few anions or none in our tests, it missed measured formation enthalpies by 0.05 eV per atom and volumes by 1.5% on average. Its competing phases and elements may have used any of our builds. Put on one zero, their energies agreed within 0.13 meV per atom in nine of ten, but about one magnetic run in fifty ended in another state."}, "notes": ["A learned potential took the relaxation's first steps, and DFT finished it. No distortion of lower symmetry was looked for, except any that an order of spins or orbitals brings, so the crystal may be unstable against one.", "The hull is built from a list of measured and predicted phases of these elements, in the same method. Most of those were relaxed by a learned potential and then loosely by DFT, which in a few left the potential's cell as it was.", "In our tests the cohesive energies of 22 transition metals missed by 0.4 eV per atom on average, and a compound carries its elements' errors in proportion.", "The states at the Fermi level are averaged over about 0.1 eV.", "Our list of phases has no other structure of this formula, so none was compared."], "structure": {"cell": {"a": 6.203, "b": 14.538, "c": 6.192}, "sites": [["Sr", "8j", 0.2471, 0.3433, 0], ["Ni", "4a", 0, 0, 0.25], ["Cu", "4b", 0.5, 0, 0.25], ["Ga", "8j", 0.2389, 0.0779, 0]], "relaxed_in": "r²SCAN", "before_relaxation": {"source": "a calculated one from the Alexandria database", "space_group": "Ibam", "cell": {"a": 6.307, "b": 14.439, "c": 6.256}, "sites": [["Sr", "8j", 0.2481, 0.3422, 0], ["Ni", "4a", 0, 0, 0.25], ["Cu", "4b", 0.5, 0, 0.25], ["Ga", "8j", 0.239, 0.0793, 0]]}}, "values": {"formation_energy_eV_per_atom": -0.333, "energy_above_hull_meV_per_atom": 53, "cohesive_energy_eV_per_atom": 3.3, "band_gap_eV": 0.0, "states_at_fermi_level_per_eV_per_atom": 0.71, "unenhanced_sommerfeld_coefficient_mJ_per_K2_per_mol_of_atoms": 1.68, "density_g_per_cm3": 5.2, "volume_Å3_per_atom": 23.27, "magnetic_order": "none", "dimensions_of_bonding": 3, "is_polar": false, "nearest_neighbours_Å": {"Ni–Ga": 2.42, "Cu–Ga": 2.51, "Sr–Cu": 3.15}, "neighbours": {"Sr": "2 Cu at 3.15 Å, 2 Ni at 3.17 Å and 6 Ga (5 at 3.26 to 3.41 and 1 at 3.86 Å)", "Ni": "4 Ga at 2.42 Å, 2 Ni at 3.10 Å, 2 Cu at 3.10 Å and 4 Sr at 3.17 Å", "Cu": "4 Ga at 2.51 Å, 2 Cu at 3.10 Å, 2 Ni at 3.10 Å and 4 Sr at 3.15 Å", "Ga": "2 Ni at 2.42 Å, 2 Cu at 2.51 Å, 6 Sr (5 at 3.26 to 3.41 and 1 at 3.86 Å) and 3 Ga (1 at 3.73 and 2 at 3.84 Å)"}, "lowest_mixture_of_other_formulas": [{"formula": "Sr3Ni3Ga4", "space_group": "R3m", "share_of_atoms": 0.556, "formation_energy_eV_per_atom": -0.466, "structure_is_from": "OQMD"}, {"formula": "SrCu2Ga", "space_group": "R-3m", "share_of_atoms": 0.237, "formation_energy_eV_per_atom": -0.279, "structure_is_from": "the Materials Project"}, {"formula": "Sr8Ga7", "space_group": "P2_13", "share_of_atoms": 0.111, "formation_energy_eV_per_atom": -0.481, "structure_is_from": "the Materials Project"}, {"formula": "SrCu", "space_group": "P6_3/mmc", "share_of_atoms": 0.096, "formation_energy_eV_per_atom": -0.076, "structure_is_from": "the Materials Project"}], "energy_above_that_mixture_meV_per_atom": 53}, "notes_on_the_results": {"notes": ["The formation energy is relative to fcc Sr (ferromagnetic in r²SCAN, unlike the real metal; the moments lower that metal by about 8 meV per Sr atom), ferromagnetic fcc Ni, fcc Cu and α-Ga.", "No lower state came from starting with parallel or opposed spins."]}, "run_times": {"relaxation_and_ground_state": ["The learned potential PET-OMat, first guess at the structure, which DFT may not use (12 atoms): 8 s on 4 vCPUs (AMD EPYC).", "r²SCAN single point, 7 runs (12 atoms): from 11 s (120 k-points, light settings) to 49 s (120 k-points, spin-polarised, light settings) on 4 vCPUs (AMD EPYC), summing to 2.8 min.", "r²SCAN single point, 5 runs: from 11 s (12 atoms, 320 k-points) to 66 s (24 atoms, 64 k-points, spin-polarised, light settings) on 16 vCPUs (AMD EPYC), summing to 3.2 min.", "r²SCAN relaxation, 2 runs (12 atoms): 15 s (147 k-points, 5 steps) and 22 s (320 k-points, 4 steps) on 16 vCPUs (AMD EPYC).", "r²SCAN single point with band energies (12 atoms, 160 k-points, bands at 169 k-points): 23 s on 16 vCPUs (AMD EPYC).", "Together these used 79 vCPU-minutes."]}}